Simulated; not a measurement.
{"formula": "RbK2AgF6", "space_group": "P2_1/c", "property": "Bader charges", "method": {"name": "r²SCAN, with Bader's analysis of the density", "program": "our DFT code", "known_error": "In our tests on over 100 crystals, our DFT code's and VASP's mean charges of an element differed by 0.01 e in the median, and by about 0.3 e at most, in perchlorates, where our DFT code's match a calculation with all the electrons."}, "notes": ["A Bader charge is not an oxidation state: in a salt it's usually smaller, and in an alloy it also counts how the atoms share the space.", "Our own script averages the atoms' charges, and gives any maximum of the density on a bond between two like atoms of a non-metal or metalloid to those atoms.", "The remaining notes are on the crystal's structure and ground state.", "r²SCAN can choose the wrong magnetic order, or give one to a crystal that really has none."], "caution": "The crystal's structure or ground state is in some doubt; see the notes after the results.", "structure": {"cell": {"a": 6.222, "b": 6.671, "c": 10.649, "beta": 123.98}, "sites": [["Rb", "2a", 0, 0, 0], ["K", "4e", 0.2192, 0.0547, 0.7374], ["Ag", "2d", 0.5, 0, 0.5], ["F", "4e", 0.1847, 0.1643, 0.4603], ["F", "4e", 0.2561, 0.7489, 0.4111], ["F", "4e", 0.4106, 0.0807, 0.2872]], "relaxed_in": "r²SCAN", "starting_structure": "a calculated one from the Alexandria database"}, "values": {"mean_charges_e": {"Rb": 0.91, "K": 0.9, "Ag": 1.57, "F": -0.71}, "mean_basin_volumes_Å3": {"Rb": 25.8, "K": 20.2, "Ag": 12.6, "F": 17.1}}, "ground_state": {"method": "r²SCAN", "program": "our DFT code", "energy_above_hull_meV_per_atom": 20, "magnetic_order": "ferromagnetic", "kind_of_order_is_decided_in_this_method": false}, "notes_on_the_results": {"notes": ["The remaining notes are on the crystal's structure and ground state.", "The magnetic order is undecided, since the lowest states are too close to rank with confidence.", "The gap depends on the order: in r²SCAN and on the same k-points, another state, with opposed spins and no net moment, has a gap that is 0.12 eV wider.", "Without a U, the gap in r²SCAN of a compound with moments on an open d shell can be several times too narrow."]}, "run_times": {"this_property": ["Our DFT code, r²SCAN single point with Bader charges (20 atoms, 108 k-points, spin-polarised): 60 s on 16 vCPUs (Intel Xeon)."]}}